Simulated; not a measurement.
{"formula": "VFe2Co", "space_group": "F-43m", "property": "optical response and colour of a metal", "method": {"name": "r²SCAN", "program": "dft", "known_error": "In our tests on 21 metals, its reflectance near 633 nm missed the measured one by 4 percentage points in the median, but by 19 to 28 in copper, TiN and AuAl₂, and in an earlier test by 38 in VN."}, "notes": ["The spectrum is that of independent particles, without local fields or spin–orbit coupling. The free electrons' damping isn't calculated, but taken as 0.1 eV. The transitions between bands are smeared by 0.1 eV, and their lifetimes, which would smooth peaks and dips, are left out.", "A reflectance is a flat surface's at normal incidence, and the colour is that of its mirror reflection in daylight. They and ε are means over polarisations. The film is free-standing and has that mean ε, and the sunlight is AM1.5G. The sphere is far smaller than the wavelength, and a value for a range is a mean over photon energy. The dip is the lowest clear local minimum from 390 to 750 nm, and its place is only rough.", "These are the figures of the magnetic order that is given, and can change much with that order. The plasma energy and colour can be far off if the moments are false.", "The lowest plasmon is taken as the first energy at which ε₁ rises through zero with an ε₂ under 2, or under 5 if that zero is sharp. The strongest peak of energy loss can lie far higher. Over 8 eV ε₁ often grazes zero, so the plasmon can be many eV wide, and another zero could have counted. Its energy hasn't been tested against measurement.", "The remaining notes are on the crystal's structure and ground state.", "r²SCAN puts the magnetic metals Cr, Fe and Co too low in energy beside many of their compounds, so one that has been made can seem unstable, most of all where that element is among its competing phases.", "r²SCAN can give a metal moments that are too large, or that the real one lacks, and can choose the wrong order."], "values": {"unscreened_plasma_energy_of_free_electrons_eV": 4.08, "lowest_plasmon_eV": 15.43, "interband_onset_eV": null, "reflectance_percent": {"450 nm": 57, "550 nm": 59, "633 nm": 56, "650 nm": 55}, "permittivity_at_633_nm": {"ε1": 9.7, "ε2": 30}, "dip_in_reflectance": {"wavelength_nm": 440, "reflectance_percent": 55}, "interband_ε2": {"0.5 eV": 48, "0.75 eV": 68, "1 eV": 37, "1.25 eV": 26, "1.5 eV": 30, "2 eV": 30, "3 eV": 29, "5 eV": 7.1}, "colour_CIELAB": {"L*": 81, "a*": -2, "b*": 0, "C*": 2}, "sunlight_absorbed_by_an_opaque_piece_percent": 40, "daylight_through_a_10_nm_film_percent": 14, "absorption_of_a_small_sphere_in_water_um2_per_um3": {"400 to 700 nm": 8.7, "700 to 1350 nm": 4.3}, "mean_interband_ε2_from_800_to_2500_nm": 41}, "structure": {"cell": {"a": 5.733}, "sites": [["V", "4a", 0, 0, 0], ["Fe", "4b", 0.5, 0.5, 0.5], ["Fe", "4c", 0.25, 0.25, 0.25], ["Co", "4d", 0.75, 0.75, 0.75]], "relaxed_in": "r²SCAN", "starting_structure": "a calculated one from the Open Quantum Materials Database"}, "ground_state": {"method": "r²SCAN", "program": "dft", "energy_above_hull_meV_per_atom": 70, "magnetic_order": "ferrimagnetic"}, "notes_on_the_results": {"notes": ["The mean ε₁ first rises through zero at 0.61 eV, but with an ε₂ of 55 that is too damped to count as a plasmon. The lowest zero that is sharp, or has little loss, is the plasmon at 15.43 eV.", "Up to 8 eV, the mean ε₂ of the transitions between bands has local peaks of 73 at 0.8 eV and 5.5 at 7.5 eV. It is already over 1 at 0.3 eV, the lowest energy that is looked at, so no onset is given. A clear window, in which it stays under 1 just above the plasmon, is looked for only where the plasmon lies under 5 eV.", "The absorption of a small sphere of it in water has no strong, clear peak between 0.5 and 5 eV, but rises to 55 μm² per μm³ by 5 eV. The sphere's plasmon needs ε₁ near −3.5 and a small ε₂."]}, "run_times": {"this_property": ["r²SCAN single point with independent-particle optics (4 atoms, 16×16×16 k-mesh, 71 bands, k·p interpolation between the k-points, spin-polarised): 5.2 min on 4 vCPUs (Intel Xeon)."]}}